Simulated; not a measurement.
{"formula": "Fe2NiRh9", "space_group": "P4/mmm", "property": "orbital make-up of the electronic states", "method": {"name": "r²SCAN, with Löwdin's projections of the states", "program": "our DFT code", "known_error": "In our tests on 61 crystals, our DFT code and VASP agreed within 0.05 eV on a centre and 1 point on a share nine times in ten, but another choice of orbitals often changes a share by 10 to 60% of itself, and typically moves a centre by 0.1 eV, or by 0.3 for an early metal's d and 0.7 for a metal's p."}, "notes": ["Our DFT code projects the states on free atoms' orbitals, made orthogonal by Löwdin's method, and our own script averages over energy, so counts and shares are approximate.", "A shell's centre is the mean energy of the middle 80% of its filled states, over all its element's atoms, and its marks are the means around their 10% and 90% points. Its count includes its share of the bonds, so a formally empty shell has one too.", "Energies are from the Fermi level, and states are counted down to −12 eV. A shell may have gaps between its marks, so its centre is a mean and needn't be a level. Weight in a distant band can pull a mark far out, and the centre too.", "Densities of states are of both spins, and are converged to about 5%, except beside narrow peaks and in dips. Those at the Fermi level are averaged over about 0.1 eV, so beside a steep edge they take in its tail.", "The rest of the states lies in shells that aren't named, such as most elements' outer s, or in no orbital, as between the atoms. Most metals' empty p shells aren't projected on, so their neighbours' counts and shares take in part of that weight.", "The remaining notes are on the crystal's structure and ground state.", "r²SCAN puts the magnetic metals Cr, Fe and Co too low in energy beside many of their compounds, so one that has been made can seem unstable, most of all where that element is among its competing phases.", "r²SCAN can give a metal moments that are too large, or that the real one lacks, and can choose the wrong order."], "caution": "The crystal's structure or ground state is in some doubt; see the notes after the results.", "structure": {"cell": {"a": 3.767, "c": 11.298}, "sites": [["Fe", "2g", 0, 0, 0.3333], ["Ni", "1a", 0, 0, 0], ["Rh", "1c", 0.5, 0.5, 0], ["Rh", "2e", 0, 0.5, 0.5], ["Rh", "2h", 0.5, 0.5, 0.3329], ["Rh", "4i", 0, 0.5, 0.1646]], "relaxed_in": "r²SCAN", "starting_structure": "a calculated one from the Alexandria database"}, "values": {"filled_shells": {"Fe 3d": {"electrons_per_atom": 6.4, "centre_eV": -3.61, "lower_mark_eV": -5.4, "upper_mark_eV": -1.0}, "Ni 3d": {"electrons_per_atom": 8.7, "centre_eV": -2.22, "lower_mark_eV": -4.3, "upper_mark_eV": -0.6}, "Rh 4d": {"electrons_per_atom": 8.2, "centre_eV": -2.9, "lower_mark_eV": -5.3, "upper_mark_eV": -0.6}}, "states_at_the_fermi_level_per_eV_per_atom": 0.96, "mean_states_per_eV_per_atom_in_ranges_from_the_fermi_level": {"−1.5 to 0 eV": 1.45, "−0.3 to 0 eV": 1.07, "0 to 0.3 eV": 0.9, "0 to 1.5 eV": 1.03}, "shares_at_the_fermi_level_percent": {"Rh 4d": 73, "Ni 3d": 10, "Fe 3d": 9, "the rest": 8}, "states_at_the_fermi_level_per_eV_per_atom_of_its_element": {"Fe 3d": 0.51, "Ni 3d": 1.11, "Rh 4d": 0.94}}, "ground_state": {"method": "r²SCAN", "program": "our DFT code", "energy_above_hull_meV_per_atom": 30, "magnetic_order": "antiferromagnetic", "kind_of_order_is_decided_in_this_method": false}, "notes_on_the_results": {"notes": ["Within 1.5 eV of the Fermi level the density of states, per eV and atom and averaged over about 0.1 eV, is highest (1.80) at −0.70 eV. Within 1.5 eV of the Fermi level it is lowest (0.89) at +0.75 eV.", "The remaining notes are on the crystal's structure and ground state.", "The magnetic order is undecided, since the lowest states are too close to rank with confidence."]}, "run_times": {"this_property": ["Our DFT code, r²SCAN single point with density of states (24 atoms, 300 k-points, 867-point k-mesh for the density of states, spin-polarised): 86 s on 16 vCPUs (AMD EPYC)."]}}